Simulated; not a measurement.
{"formula": "BaTiO3", "space_group": "P6_3/mmc", "property": "phonon spectrum", "method": {"name": "harmonic phonons by finite displacements in r²SCAN", "program": "Our DFT code for the forces and phonopy 4.13 for the interpolation, with our own scripts for the force constants and sums", "known_error": "In our tests of r²SCAN, 11 of 136 crystals with a measured structure had an imaginary mode, and in 7 crystals whose lowest mode was at 20i to 73i cm⁻¹, VASP's lay within 9 cm⁻¹ of it."}, "notes": ["The force constants are from frozen waves at 4 distinct wavevectors, on a superlattice that is at least 11 Å across.", "The LO–TO splitting is from Born charges and ε∞ found by perturbation theory in our DFT code with r²SCAN.", "The zone's boundary is listed only where a wave doubles the cell.", "The dispersion's lines are in the reciprocal axes of the conventional cell, and run from Γ up to the wave that doubles the primitive cell. A point with * is interpolated, which is least sure for the lowest branches, and can make a real mode imaginary. At ζ = 0 the longitudinal modes have their shift for that direction.", "A negative frequency is an imaginary one.", "The remaining notes are on the crystal's structure and ground state.", "A crystal with this formula and space group has been made, but this one began from another, predicted structure, and needn't have the same arrangement of atoms.", "The crystal lies 33 meV per atom above another structure of this formula, a measured one (COD 9016624) in space group R3m.", "The gap in r²SCAN is typically 20 to 30% too narrow, by our tests."], "caution": "Some of these results are doubtful; see the notes after them.", "structure": {"cell": {"a": 5.757, "c": 9.467}, "sites": [["Ba", "2a", 0, 0, 0], ["Ba", "2c", "1/3", "2/3", 0.25], ["Ti", "4f", "1/3", "2/3", 0.6113], ["O", "6g", 0.5, 0, 0], ["O", "6h", 0.8149, 0.6298, 0.25]], "relaxed_in": "r²SCAN", "starting_structure": "a calculated one from the Alexandria database"}, "values": {"has_imaginary_modes": true, "most_imaginary_frequency_cm-1": -133, "most_imaginary_at": "Γ", "highest_frequency_cm-1": 771, "optical_frequencies_at_gamma_cm-1": [-133, -133, -116, 51, 61, 75, 75, 96, 96, 109, 116, 116, 129, 143, 143, 150, 150, 153, 183, 201, 217, 217, 229, 239, 239, 241, 241, 271, 307, 307, 330, 330, 352, 362, 362, 385, 385, 399, 399, 422, 440, 440, 475, 475, 481, 481, 484, 496, 496, 496, 498, 498, 623, 630, 645, 717, 771], "frequencies_at_zone_boundary_cm-1": {"M": [-112, -88, -75, 39, 53, 85, 92, 93, 96, 97, 99, 102, 106, 106, 131, 150, 166, 170, 195, 197, 219, 220, 222, 225, 226, 233, 235, 255, 268, 283, 286, 305, 309, 313, 316, 354, 360, 376, 384, 401, 401, 418, 429, 440, 444, 468, 471, 476, 492, 496, 501, 501, 532, 559, 565, 608, 664, 698, 698, 738], "L": [28, 28, 66, 66, 94, 94, 95, 95, 96, 96, 108, 108, 109, 109, 136, 136, 161, 161, 174, 174, 202, 202, 221, 221, 227, 227, 240, 240, 273, 273, 283, 283, 305, 305, 330, 330, 378, 378, 385, 385, 424, 424, 429, 429, 474, 474, 478, 478, 486, 486, 495, 495, 550, 550, 578, 578, 680, 680, 720, 720], "A": [31, 31, 31, 31, 51, 51, 86, 86, 86, 86, 118, 118, 129, 129, 129, 129, 151, 151, 151, 151, 151, 151, 178, 178, 220, 220, 228, 228, 228, 228, 331, 331, 331, 331, 375, 375, 375, 375, 404, 404, 421, 421, 421, 421, 477, 477, 477, 477, 484, 484, 497, 497, 497, 497, 633, 633, 633, 633, 760, 760]}, "dispersion_cm-1": {"(ζ, 0, 0)": {"ζ = 0": [-133, -133, -116, 0, 0, 0, 51, 61, 75, 75, 96, 96, 109, 116, 116, 129, 143, 150, 150, 153, 177, 183, 201, 217, 218, 229, 239, 239, 241, 241, 271, 307, 330, 330, 341, 352, 362, 385, 385, 399, 399, 422, 440, 440, 457, 475, 475, 481, 484, 495, 496, 496, 497, 498, 623, 630, 645, 687, 717, 771], "ζ = 1/4*": [-123, -104, -95, 43, 49, 55, 76, 93, 93, 94, 98, 103, 110, 111, 111, 145, 146, 151, 160, 175, 180, 197, 217, 222, 232, 240, 243, 247, 250, 260, 260, 310, 320, 330, 342, 359, 360, 381, 384, 388, 409, 418, 423, 440, 456, 461, 472, 479, 490, 490, 494, 504, 513, 523, 609, 624, 650, 695, 709, 752], "ζ = 1/2": [-112, -88, -75, 39, 53, 85, 92, 93, 96, 97, 99, 102, 106, 106, 131, 150, 166, 170, 195, 197, 219, 220, 222, 225, 226, 233, 235, 255, 268, 283, 286, 305, 309, 313, 316, 354, 360, 376, 384, 401, 401, 418, 429, 440, 444, 468, 471, 476, 492, 496, 501, 501, 532, 559, 565, 608, 664, 698, 698, 738]}, "(ζ, ζ, 0)": {"ζ = 0": [-133, -133, -116, 0, 0, 0, 51, 61, 75, 75, 96, 96, 109, 116, 116, 129, 143, 150, 150, 153, 177, 183, 201, 217, 218, 229, 239, 239, 241, 241, 271, 307, 330, 330, 341, 352, 362, 385, 385, 399, 399, 422, 440, 440, 457, 475, 475, 481, 484, 495, 496, 496, 497, 498, 623, 630, 645, 687, 717, 771], "ζ = 1/3*": [-102, -102, -81, 40, 60, 87, 87, 92, 94, 94, 101, 110, 110, 114, 114, 188, 188, 190, 199, 199, 222, 222, 226, 226, 233, 234, 237, 242, 265, 288, 288, 290, 290, 328, 328, 363, 367, 381, 381, 383, 412, 412, 432, 432, 445, 465, 475, 476, 476, 482, 516, 516, 539, 554, 554, 610, 682, 682, 715, 715], "ζ = 1/2": [-112, -88, -75, 39, 53, 85, 92, 93, 96, 97, 99, 102, 106, 106, 131, 150, 166, 170, 195, 197, 219, 220, 222, 225, 226, 233, 235, 255, 268, 283, 286, 305, 309, 313, 316, 354, 360, 376, 384, 401, 401, 418, 429, 440, 444, 468, 471, 476, 492, 496, 501, 501, 532, 559, 565, 608, 664, 698, 698, 738]}, "(0, 0, ζ)": {"ζ = 0": [-133, -133, 0, 0, 0, 50, 61, 75, 75, 96, 96, 109, 116, 116, 129, 143, 143, 150, 150, 153, 183, 201, 217, 217, 229, 239, 239, 241, 241, 271, 307, 307, 330, 330, 352, 362, 362, 385, 385, 399, 399, 415, 440, 440, 475, 475, 481, 481, 484, 495, 496, 496, 498, 498, 623, 630, 635, 645, 746, 771], "ζ = 1/4*": [-105, -105, 25, 25, 42, 58, 69, 69, 81, 105, 105, 113, 113, 114, 135, 147, 147, 151, 151, 153, 171, 194, 194, 210, 224, 224, 227, 236, 236, 236, 328, 328, 329, 329, 357, 357, 376, 393, 393, 400, 400, 414, 436, 436, 475, 475, 480, 480, 483, 491, 496, 496, 497, 497, 626, 631, 634, 642, 751, 768], "ζ = 1/2": [31, 31, 31, 31, 51, 51, 86, 86, 86, 86, 118, 118, 129, 129, 129, 129, 151, 151, 151, 151, 151, 151, 178, 178, 220, 220, 228, 228, 228, 228, 331, 331, 331, 331, 375, 375, 375, 375, 404, 404, 421, 421, 421, 421, 477, 477, 477, 477, 484, 484, 497, 497, 497, 497, 633, 633, 633, 633, 760, 760]}}, "density_of_states": {"bin_width_cm-1": 40, "percent_of_modes": [2, 4, 14, 5, 7, 9, 6, 5, 4, 7, 6, 7, 8, 2, 1, 2, 2, 3, 2, 0], "percent_imaginary": 3.2}, "mean_frequency_cm-1": null, "zero_point_energy_meV_per_atom": null, "vibrational_entropy_J_per_K_mol_atoms": null, "isochoric_heat_capacity_J_per_K_mol_atoms": null}, "measured": ["Measured on BaTiO3 (P4mm): highest zone-centre phonon 515 cm⁻¹ (single crystal, Raman).", "Measured on BaTiO3 (tetragonal perovskite, P4mm): highest zone-centre phonon 520 cm⁻¹ (powder, 300 K, Raman spectroscopy)."], "ground_state": {"method": "r²SCAN", "program": "our DFT code", "energy_above_hull_meV_per_atom": 33, "magnetic_order": "none"}, "notes_on_the_results": {"notes": ["There are imaginary modes at 2 of the 4 wavevectors that were calculated. The lowest calculated mode is 133i cm⁻¹ at Γ. It has 69% of its kinetic energy on Ti and 29% on O, and moves the atoms mostly perpendicular to c. Ti moves furthest. So the crystal would distort at 0 K, unless zero-point motion prevents it. Heat can make such a structure stable, which harmonic phonons can't show.", "The optical frequencies at Γ are without the shift of the longitudinal modes, which takes none above the highest.", "The sums over the modes don't count as values, since they need every mode to be real. With every imaginary mode, which is 3.2% of all, taken as a real one of the same size, the sums over the zone give a mean frequency of 308 cm⁻¹, a zero-point energy of 57.2 meV per atom, and at 298 K an entropy of 23.8 and a heat capacity of 20.2 J/(K·mol of atoms)."]}, "run_times": {"this_property": ["Our DFT code, r²SCAN single point (20 atoms, 144 k-points): 57 s on 4 vCPUs (Intel Xeon).", "Our DFT code, r²SCAN single point, 35 runs: from 21 s (20 atoms, 144 k-points) to 92 s (40 atoms, 72 k-points) on 16 vCPUs (Intel Xeon), summing to 30 min.", "Our DFT code, r²SCAN DFPT permittivity and Born charges with their ground state (20 atoms, 75 k-points, further k-points of its own for the field's response): 33 s on 16 vCPUs (Intel Xeon).", "phonopy, phonon spectrum and thermal properties from given force constants (20 atoms): 3 s on 4 vCPUs (AMD EPYC).", "phonopy, phonon density of states from given force constants (20 atoms): 2 s on 4 vCPUs (AMD EPYC).", "phonopy, phonon dispersion from given force constants (20 atoms): 1 s on 4 vCPUs (AMD EPYC).", "Together these used 8.2 vCPU-hours."]}}